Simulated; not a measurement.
{"material": "amorphous Zr₅₀Bi₃₀Ti₂₀ oxide", "nominal_atomic_percent": {"Bi": 10.53, "O": 64.91, "Ti": 7.02, "Zr": 17.54}, "how_its_cells_were_made": "The learned potential PET-MAD-S 1.6 cooled 6 melts of about 98 atoms (starting temperature 3800 to 4300 K) at 83 to 94 K/ps, with its pressure corrected to DFT's, to 45% of their starting temperature, and then to 300 K in a few ps. VASP, in r²SCAN+rVV10 without spin, then relaxed each glass's atoms and volume at 0 K. Springs kept the hot anions from pairing. So fast a quench leaves more disorder than a real glass has, and the composition may really crystallise or unmix.", "cell": "Number 1 of 5. One cell's values scatter about the glass's.", "atoms_in_the_cell": {"Bi": 10, "O": 63, "Ti": 7, "Zr": 17}, "structure": {"method": "A learned potential's quench, last relaxed in r²SCAN+rVV10 by our DFT code.", "cubic_cell_side_angstrom": 10.969, "positions_angstrom": {"Bi": [[2.48, 0.42, 7.75], [3.16, 6.51, 2.38], [3.9, 2.83, 4.28], [4.18, 9.7, 5.22], [10.15, 0.66, 2.18], [0.12, 2.43, 6.25], [0.56, 8.87, 5.14], [8.27, 3.48, 4.95], [6.5, 1.72, 7.64], [8.98, 4.67, 1.47]], "O": [[9.52, 7.28, 0.73], [0.93, 1.98, 4.06], [1.72, 3.36, 9.63], [9.36, 3.76, 10.42], [8.06, 0.82, 1.68], [7.92, 10.94, 7.26], [9.12, 6.58, 8.34], [0.96, 4.8, 4.31], [3.46, 4.63, 6.07], [2.83, 10.13, 1.82], [4.49, 10.48, 7.29], [7.87, 1.41, 4.41], [3.61, 7.93, 8.78], [1.45, 9.02, 10.58], [6.43, 8.19, 7.94], [7.67, 9.02, 1.74], [8.34, 8.99, 10.05], [5.6, 2.68, 2.89], [0.1, 6.8, 6.28], [6.12, 3.29, 5.63], [5.04, 4.73, 8.01], [7.49, 4.76, 3.48], [10.39, 4.33, 8.01], [5.86, 8.84, 10.82], [4.0, 1.99, 8.65], [6.19, 0.23, 9.53], [0.46, 0.71, 0.05], [3.6, 7.77, 0.68], [8.89, 8.67, 5.93], [4.8, 5.04, 3.97], [4.66, 0.57, 4.21], [3.5, 5.15, 9.89], [8.46, 2.66, 7.45], [4.65, 3.13, 0.16], [4.9, 8.61, 2.83], [2.21, 2.34, 6.78], [6.97, 4.06, 0.95], [0.63, 3.25, 1.09], [6.87, 9.95, 4.21], [10.25, 0.45, 6.14], [0.06, 1.53, 8.31], [2.25, 10.46, 5.73], [1.8, 5.54, 7.75], [2.83, 1.51, 0.44], [1.86, 5.77, 0.85], [10.45, 9.69, 8.47], [4.51, 5.23, 1.32], [2.68, 3.59, 2.61], [0.44, 6.95, 9.55], [0.5, 8.05, 3.12], [10.12, 9.76, 1.05], [8.81, 7.35, 3.51], [6.35, 7.07, 5.32], [7.17, 5.88, 9.95], [8.93, 0.73, 9.86], [5.58, 0.11, 1.21], [9.77, 3.29, 2.96], [6.73, 3.22, 9.28], [7.5, 5.26, 6.83], [2.51, 7.67, 5.13], [6.63, 6.59, 1.89], [3.66, 10.38, 10.22], [9.78, 10.04, 3.65]], "Ti": [[0.77, 3.42, 3.07], [9.57, 0.26, 8.2], [10.89, 6.07, 7.98], [5.95, 4.55, 2.43], [9.83, 8.36, 2.4], [2.06, 10.73, 0.3], [4.45, 9.35, 1.27]], "Zr": [[7.46, 7.5, 0.25], [8.39, 4.4, 8.62], [1.88, 5.91, 5.68], [2.43, 7.04, 10.1], [4.64, 1.28, 10.52], [5.08, 9.24, 8.88], [3.14, 3.94, 8.09], [5.54, 5.19, 5.98], [6.38, 0.76, 3.08], [5.57, 4.66, 10.16], [10.96, 2.51, 10.16], [7.56, 10.58, 0.06], [6.9, 7.91, 3.44], [8.54, 10.55, 5.32], [7.83, 7.35, 6.91], [2.67, 3.81, 0.53], [10.43, 8.68, 10.25]]}}, "density": {"method": "The volume that VASP's r²SCAN+rVV10 gave after the learned potential's quench.", "known_error": "It was 4% from the measured density (root mean square) in 45 oxide glasses and dense films.", "g_per_cm3": 6.27}, "thermal_conductivity": {"method": "Calculated by the harmonic theory of Allen and Feldman, in r²SCAN+rVV10 without spin, by our plane-wave PAW DFT code. That relaxed the cell's atoms again at its volume, to 0.003 eV/Å, and found its force constants by perturbation theory, at 500 eV and Γ. They were interpolated to 4×4×4 wavevectors, with the long-ranged forces of the Born charges. A mode's diffusivity sums its couplings to the others by the heat flux, and we gave that sum's delta function a Gaussian's standard deviation of 1.1 meV, which is four spacings of the lower half of the modes. The modes have Bose–Einstein statistics, and the structure is frozen at every temperature. Anharmonicity, the long free paths of sound waves, any electrons' heat and a film's interfaces are left out.", "known_error": "It usually reads low, and it failed its check on films. For about 55 bulk oxide glasses at room temperature, it gave a median 0.8 of the measured value, and 0.65 to 1.1 for eight in ten. About a quarter of those were measured as diffusivities, which we multiplied by our own heat capacities. For 19 oxide and nitride films the median was 0.8 too, but that range was 0.5 to 1.6, and it predicted the changes between one laboratory's films no better than assuming none. In–Zn and In–Ga–Zn oxides read 0.45 to 0.75, and no oxide of Hf or Zr could be checked. Other temperatures are nearly unchecked, and the cold values can be much lower still, as Si₃N₄'s was at 100 K.", "at_300_k_w_per_m_k": 0.768, "along_x_y_and_z_at_300_k_w_per_m_k": [0.798, 0.722, 0.784], "by_temperature_w_per_m_k": {"100 K": 0.371, "150 K": 0.522, "200 K": 0.633, "250 K": 0.712, "300 K": 0.768, "400 K": 0.838, "500 K": 0.876, "600 K": 0.898}}, "dielectric_response": {"method": "Perturbation theory in r²SCAN+rVV10 by our DFT code, on a shifted 2×2×2 mesh, with the ions' part from the harmonic modes at Γ. One soft mode can dominate that part in a cell.", "known_error": "These weren't themselves checked against measurements. In 356 oxide cells both constants were a median 2% above those of a method in VASP, whose static constant erred by about 25% against measured oxides. That one was 1.6 to 1.8 times too high for five of nine films with much La or Zr, and only 0.4 to 0.6 of the four highest measured constants, those of Nb₂O₅, SrTa₂O₆, LaLuO₃ and a bismuth borate.", "electronic_dielectric_constant": 5.01, "static_dielectric_constant": 29.1, "mean_born_charges_e": {"Bi": 4.24, "O": -2.63, "Ti": 4.76, "Zr": 5.29}}, "notes_on_the_results": {"remarks": ["One melt gave no relaxation. The relaxation stalled."]}, "run_times": ["r²SCAN+rVV10 relaxation, perturbation theory with a field and Allen–Feldman sums in our DFT code (97 atoms): 574 s on 16 vCPUs (AMD EPYC)."]}